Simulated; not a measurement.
{"conductor": "OsAl (CsCl type)", "space_group": "Pm-3m (221)", "shape": "a free-standing (111) film with both faces ending in Al", "atoms_in_the_bare_cut's_repeat": "Al18Os17", "nominal_thickness_nm_at_r²SCAN's_lattice": 3.03, "series": ["The (111) films of OsAl (CsCl type) with both faces ending in Al", "Conductors' bare films of about 3 nm in thickness"], "about": "The ballistic conductance counts the channels that are open along the current, with the atoms at rest. It's the most that this perfect periodic structure could pass, with ideal contacts, and isn't a resistivity: a real line conducts far less once it's longer than a mean free path, and roughness can scatter its surface's states most.", "method": "Plane-wave PAW DFT in VASP, in r²SCAN, PBEsol, RPBE and PBEsol+SOC, at 450 eV, with the datasets Al and Os, about 15 Å of vacuum and no dipole correction. The structure is r²SCAN's, and in PBEsol and RPBE it's scaled evenly to that method's own bulk volume, without being relaxed again. PBEsol+SOC adds spin–orbit coupling to PBEsol's converged potential, without further self-consistency. The self-consistent run, which gives the work function, has a Gaussian smearing of 0.06 eV, and k-points that span 60 Å or more. In its fixed potential we took the bands and their slopes at 52 k-points in r²SCAN. Our own script then continued each level linearly across its cell of that mesh, found the chemical potential at 300 K, and averaged the number of open channels over the electrons' energies. The bulk's values are calculated likewise, along the same direction. The nominal thickness is that of a layer that holds the conductor's atoms at the bulk's mean volume for an atom. The excess energy is at 0 K, over as much of the bulk crystal as its atoms make, with the rest as Al metal. That is a lower bound, as the conductor may form a richer compound before it can stand beside that element. 1 fΩ m² is 10⁻¹⁵ Ω m², and one quantum is 77.5 µS.", "structure_found_by": "It's a flat cut through the crystal. It keeps r²SCAN's bulk lattice along its plane, in the shortest repeat. PBEsol relaxed all its atoms, both as cut and from a shaken start with no symmetry. The shaken one ended no lower, to within 10 meV, so r²SCAN then relaxed the other. Longer repeats and other packings weren't searched, so it needn't be the lowest form, and a real film might reconstruct or break up. r²SCAN's relaxation has 0.1 eV of smearing, and k-points that span 40 Å or more. With those it also tried a start with parallel moments and one with mixed signs. No moment of 0.1 μB stayed that lowers the cell by 3 meV, so the final runs start with no spin.", "tests": "Our sums gave free electrons' exact conductance within 1% in one, two and three dimensions, but they can miscount at a node or a small gap, usually upwards, unless the mesh there is very fine. Several metals' bulk conductances are within about 1% of those that a second code, our DFT code, gave by another method, and CoSi's and CuAl2's within 3%. A finer mesh moved most tested bulks' by at most about 1%. In seven films, of Cu, Ru, Mo, NiAl, MoP, CoSi and NbAs, a cutoff of 600 eV, 5 Å more vacuum, denser k-points or a finer mesh for the bands moved r²SCAN's conductance by at most 1.1%, its excess energy by 0.4% and its work function by 0.03 eV (0.7%). ", "lab_check": "The conductance hasn't been checked against measurements. The work functions missed our check, on 24 clean faces of ten elements, in films of 1.5 nm or more, against Derry, Kern and Worth's recommended values (as arXiv:1902.07811 quotes them). On average r²SCAN's were 0.28 eV (5.9%) off, PBEsol's 0.20 eV (4.2%) and RPBE's 0.41 eV (8.7%), mostly too low, where our mark was 5%. Their changes between faces were 38 to 43% off, against a mark of 35%, though about 89% had the right sign.", "results": {"r²SCAN": {"ballistic_conductance_along": {"[10-1]": {"in_quanta_of_2e2_over_h_per_nm_of_width": 35.0, "per_area_of_the_cross_section_per_fOhm_m2": 0.895, "the_bulk's_per_fOhm_m2": 1.36, "over_the_bulk's": 0.659, "quanta_with_the_chemical_potential_shifted_by_eV": {"-0.2": 36.4, "-0.1": 37.4, "+0.1": 31.8, "+0.2": 30.4}}, "[1-21]": {"in_quanta_of_2e2_over_h_per_nm_of_width": 34.4, "per_area_of_the_cross_section_per_fOhm_m2": 0.88, "the_bulk's_per_fOhm_m2": 1.36, "over_the_bulk's": 0.645, "quanta_with_the_chemical_potential_shifted_by_eV": {"-0.2": 35.9, "-0.1": 36.7, "+0.1": 31.2, "+0.2": 29.9}}}, "density_of_states_at_the_chemical_potential_per_eV_and_atom_of_the_conductor": 0.71, "the_bulk's_density_of_states": 0.623, "work_function_eV": 4.82, "excess_energy_eV_per_atom": 0.124, "excess_energy_per_nominal_surface_J_m2": 2.23}, "PBEsol": {"lengths_scaled_by": 0.9991, "ballistic_conductance_along": {"[10-1]": {"in_quanta_of_2e2_over_h_per_nm_of_width": 34.7, "per_area_of_the_cross_section_per_fOhm_m2": 0.888, "the_bulk's_per_fOhm_m2": 1.37, "over_the_bulk's": 0.648, "quanta_with_the_chemical_potential_shifted_by_eV": {"-0.2": 36.7, "-0.1": 36.8, "+0.1": 31.2, "+0.2": 30.3}}, "[1-21]": {"in_quanta_of_2e2_over_h_per_nm_of_width": 33.9, "per_area_of_the_cross_section_per_fOhm_m2": 0.868, "the_bulk's_per_fOhm_m2": 1.38, "over_the_bulk's": 0.629, "quanta_with_the_chemical_potential_shifted_by_eV": {"-0.2": 36.2, "-0.1": 36.1, "+0.1": 30.5, "+0.2": 29.8}}}, "density_of_states_at_the_chemical_potential_per_eV_and_atom_of_the_conductor": 0.75, "the_bulk's_density_of_states": 0.643, "work_function_eV": 4.78, "excess_energy_eV_per_atom": 0.126, "excess_energy_per_nominal_surface_J_m2": 2.27}, "RPBE": {"lengths_scaled_by": 1.0117, "ballistic_conductance_along": {"[10-1]": {"in_quanta_of_2e2_over_h_per_nm_of_width": 34.3, "per_area_of_the_cross_section_per_fOhm_m2": 0.868, "the_bulk's_per_fOhm_m2": 1.33, "over_the_bulk's": 0.651, "quanta_with_the_chemical_potential_shifted_by_eV": {"-0.2": 35.9, "-0.1": 36.6, "+0.1": 30.8, "+0.2": 29.5}}, "[1-21]": {"in_quanta_of_2e2_over_h_per_nm_of_width": 33.6, "per_area_of_the_cross_section_per_fOhm_m2": 0.849, "the_bulk's_per_fOhm_m2": 1.34, "over_the_bulk's": 0.633, "quanta_with_the_chemical_potential_shifted_by_eV": {"-0.2": 35.6, "-0.1": 36.0, "+0.1": 30.2, "+0.2": 29.1}}}, "density_of_states_at_the_chemical_potential_per_eV_and_atom_of_the_conductor": 0.793, "the_bulk's_density_of_states": 0.683, "work_function_eV": 4.62, "excess_energy_eV_per_atom": 0.107, "excess_energy_per_nominal_surface_J_m2": 1.88}, "PBEsol+SOC": {"lengths_scaled_by": 0.9991, "ballistic_conductance_along": {"[10-1]": {"in_quanta_of_2e2_over_h_per_nm_of_width": 31.0, "per_area_of_the_cross_section_per_fOhm_m2": 0.795, "the_bulk's_per_fOhm_m2": 1.25, "over_the_bulk's": 0.636, "quanta_with_the_chemical_potential_shifted_by_eV": {"-0.2": 33.6, "-0.1": 32.5, "+0.1": 27.6, "+0.2": 26.9}}, "[1-21]": {"in_quanta_of_2e2_over_h_per_nm_of_width": 30.8, "per_area_of_the_cross_section_per_fOhm_m2": 0.788, "the_bulk's_per_fOhm_m2": 1.25, "over_the_bulk's": 0.632, "quanta_with_the_chemical_potential_shifted_by_eV": {"-0.2": 34.1, "-0.1": 32.5, "+0.1": 27.5, "+0.2": 26.6}}}, "density_of_states_at_the_chemical_potential_per_eV_and_atom_of_the_conductor": 0.735, "the_bulk's_density_of_states": 0.63}}, "agreement_on_the_conductance_per_area": {"[10-1]": {"range_across_methods_as_percent_of_their_mean": 12, "it_is": "below the bulk's in every method"}, "[1-21]": {"range_across_methods_as_percent_of_their_mean": 11, "it_is": "below the bulk's in every method"}}, "inside_the_film": {"about": "In r²SCAN. The shares of the conductance along [10-1] weigh each state by its projections on the atoms' spheres, which favour d orbitals.", "layers": 35, "spacings_of_the_top_layers_in_the_bulk_and_here_A": [[0.865, 0.776], [0.865, 0.833], [0.865, 0.934]], "percent_of_the_conductance_by_layer_from_the_top": [["Al", 0.7], ["Os", 6.5], ["Al", 0.2], ["Os", 5.4], ["Al", 0.1], ["Os", 5.5], ["Al", 0.1], ["Os", 5.3], ["Al", 0.1], ["Os", 5.4], ["Al", 0.2], ["Os", 5.9], ["Al", 0.1], ["Os", 5.7], ["Al", 0.1], ["Os", 5.7], ["Al", 0.1], ["Os", 5.8], ["Al", 0.1], ["Os", 5.7], ["Al", 0.1], ["Os", 5.7], ["Al", 0.2], ["Os", 5.9], ["Al", 0.2], ["Os", 5.4], ["Al", 0.1], ["Os", 5.3], ["Al", 0.1], ["Os", 5.5], ["Al", 0.1], ["Os", 5.4], ["Al", 0.2], ["Os", 6.5], ["Al", 0.7]], "surface_states": {"about": "States with over three quarters of their weight within 5 Å of the outermost atoms. We haven't tested which of them are topological.", "percent_of_the_conductance": 1, "percent_of_the_atoms_that_lie_there": 34}}, "structure_in_r²SCAN": {"repeat_A": [[4.2392, 0.0, 0.0], [2.1196, 3.6713, 0.0]], "currents'_directions": {"[10-1]": [1.0, 0.0, 0.0], "[1-21]": [0.0, -1.0, 0.0]}, "atoms_A": [["Al", 4.239, 2.448, 7.606], ["Os", 0.0, 0.0, 8.383], ["Al", 2.12, 1.224, 9.216], ["Os", 4.239, 2.448, 10.15], ["Al", 0.0, 0.0, 10.959], ["Os", 2.12, 1.224, 11.812], ["Al", 4.239, 2.448, 12.706], ["Os", 0.0, 0.0, 13.563], ["Al", 2.12, 1.224, 14.413], ["Os", 4.239, 2.448, 15.288], ["Al", 0.0, 0.0, 16.159], ["Os", 2.12, 1.224, 17.009], ["Al", 4.239, 2.448, 17.882], ["Os", 0.0, 0.0, 18.748], ["Al", 2.12, 1.224, 19.604], ["Os", 4.239, 2.448, 20.472], ["Al", 0.0, 0.0, 21.337], ["Os", 2.12, 1.224, 22.2], ["Al", 4.239, 2.448, 23.063], ["Os", 0.0, 0.0, 23.928], ["Al", 2.12, 1.224, 24.796], ["Os", 4.239, 2.448, 25.652], ["Al", 0.0, 0.0, 26.518], ["Os", 2.12, 1.224, 27.391], ["Al", 4.239, 2.448, 28.241], ["Os", 0.0, 0.0, 29.112], ["Al", 2.12, 1.224, 29.987], ["Os", 4.239, 2.448, 30.837], ["Al", 0.0, 0.0, 31.694], ["Os", 2.12, 1.224, 32.588], ["Al", 4.239, 2.448, 33.441], ["Os", 0.0, 0.0, 34.25], ["Al", 2.12, 1.224, 35.184], ["Os", 4.239, 2.448, 36.017], ["Al", 0.0, 0.0, 36.794]]}, "run_times": ["r²SCAN relaxation of a bulk crystal, in VASP, 3 runs (1 to 2 atoms): 12 to 28 s each on 16 vCPUs (AMD EPYC).", "r²SCAN bands of a bulk crystal, in VASP (2 atoms): 427 s on 16 vCPUs (AMD EPYC).", "PBEsol relaxation of a bulk crystal, in VASP, 4 runs (1 to 2 atoms): 6 to 10 s each on 16 vCPUs (AMD EPYC, Intel Xeon).", "PBEsol bands of a bulk crystal, in VASP (2 atoms): 176 s on 16 vCPUs (AMD EPYC).", "RPBE relaxation of a bulk crystal, in VASP, 4 runs (1 to 2 atoms): 6 to 12 s each on 16 vCPUs (AMD EPYC).", "RPBE bands of a bulk crystal, in VASP (2 atoms): 134 s on 16 vCPUs (Intel Xeon).", "PBEsol bands with spin–orbit coupling of a bulk crystal, in VASP (2 atoms): 697 s on 16 vCPUs (AMD EPYC).", "PBEsol relaxation of a film, in VASP, 2 runs (35 atoms): 734 to 1,576 s each on 32 vCPUs (AMD EPYC, Intel Xeon).", "r²SCAN relaxation of a film, in VASP (35 atoms): 1,054 s on 32 vCPUs (AMD EPYC).", "r²SCAN single point of a film, in VASP, 2 runs (35 atoms): 2,259 to 3,436 s each on 32 vCPUs (AMD EPYC).", "r²SCAN bands of a film, in VASP (35 atoms): 2,261 s on 32 vCPUs (AMD EPYC).", "r²SCAN single point of a bulk crystal, in VASP, 2 runs (1 to 2 atoms): 20 to 96 s each on 16 vCPUs (AMD EPYC).", "PBEsol bands of a film, in VASP (35 atoms): 1,144 s on 32 vCPUs (AMD EPYC).", "PBEsol single point of a bulk crystal, in VASP, 2 runs (1 to 2 atoms): 5 to 34 s each on 16 vCPUs (AMD EPYC).", "RPBE bands of a film, in VASP (35 atoms): 801 s on 32 vCPUs (Intel Xeon).", "RPBE single point of a bulk crystal, in VASP, 2 runs (1 to 2 atoms): 37 to 38 s each on 16 vCPUs (AMD EPYC).", "PBEsol bands with spin–orbit coupling of a film, in VASP (35 atoms): 2,529 s on 32 vCPUs (Intel Xeon)."]}